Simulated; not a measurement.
{"formula": "NaLiTlBr3", "space_group": "P2_1/m", "property": "Bader charges", "method": {"name": "r²SCAN+rVV10, with Bader's analysis of the density", "program": "our DFT code", "known_error": "In our tests on over 100 crystals, our DFT code's and VASP's mean charges of an element differed by 0.01 e in the median, and by about 0.3 e at most, in perchlorates, where our DFT code's match a calculation with all the electrons."}, "notes": ["Sites are numbered by element in the order of the structure's list, and are given only where an element's atoms differ by 0.05 e or more.", "A Bader charge is not an oxidation state: in a salt it's usually smaller, and in an alloy it also counts how the atoms share the space.", "Our own script averages the atoms' charges, and gives any maximum of the density on a bond between two like atoms of a non-metal or metalloid to those atoms.", "The values leave out spin–orbit coupling.", "The remaining notes are on the crystal's structure and ground state.", "Without spin–orbit coupling, the gap in r²SCAN+rVV10 of a halide of Tl or Pb is typically about 10% too narrow.", "With spin–orbit coupling a gap in r²SCAN+rVV10 is usually too narrow, so it needn't be nearer the real one than the gap without."], "values": {"mean_charges_e": {"Na": 0.87, "Li": 0.89, "Tl": 0.69, "Br": -0.82}, "charges_of_unlike_sites_e": {"Br1": -0.78, "Br2": -0.87, "Br3": -0.8}, "mean_basin_volumes_Å3": {"Na": 9.5, "Li": 3.7, "Tl": 32.1, "Br": 41.0}}, "structure": {"cell": {"a": 8.769, "b": 4.318, "c": 9.519, "beta": 104.9}, "sites": [["Na", "2e", 0.1626, 0.25, 0.1362], ["Li", "2e", 0.594, 0.25, 0.6097], ["Tl", "2e", 0.7039, 0.25, 0.2284], ["Br", "2e", 0.0468, 0.25, 0.8238], ["Br", "2e", 0.3046, 0.25, 0.4672], ["Br", "2e", 0.607, 0.25, 0.8714]], "relaxed_in": "r²SCAN+rVV10", "starting_structure": "a calculated one from the Alexandria database"}, "ground_state": {"method": "r²SCAN+rVV10", "program": "our DFT code", "energy_above_hull_meV_per_atom": 39, "magnetic_order": "none"}, "notes_on_the_results": {"notes": ["The basins leave out 3% of the cell, where the density is under 0.001 electrons per bohr³."]}, "run_times": {"this_property": ["Our DFT code, r²SCAN+rVV10 single point with Bader charges (12 atoms, 120 k-points): 9 s on 16 vCPUs (Intel Xeon)."]}}